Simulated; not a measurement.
{"material": "amorphous Sc₂O₃ on InAs", "family": "amorphous insulators on silicon, germanium and other cubic channels", "design": {"channel": "InAs", "host": "Sc", "guest": "Sc", "share": 0.1, "nitrogen": 0}, "what": "one periodic stack of amorphous Sc₂O₃ and InAs(001), with two interfaces", "formula": "In48Sc64As40O108", "method": "A stack is periodic, with two abrupt interfaces on InAs(001), and has no native oxide, interlayer, hydrogen or fixed charge. Both of the channel's faces end in In. The insulator has just enough extra anions to take the electrons of the faces' cut bonds. The insulator was melted and quenched between the faces by the learned potential PET-MAD, with every mass set to 25 u, under restraints that keep the channel whole, its back bonds free of anions, the anions apart and the film unpolarised. Then r²SCAN relaxed it for up to about eight steps at one k-point, with the channel's inner planes held, and lined up the two sides by the potentials at their atoms. The insulator's edges are medians over 6 cells of the glass alone, which PET-MAD quenched and r²SCAN relaxed. They are from PBE0 with 1/ε∞ of exact exchange, in one snapshot of PET-MAD's zero-point and 300 K vibrations. The channel's edges are HSE06's at r²SCAN's lattice, with the valence edge raised as spin–orbit coupling raises r²SCAN's. The code is our DFT code, but for the channel's lattice and spin–orbit shift and the glass's ε∞, which are VASP's.", "check_against_measurements": {"summary": "This method failed its check, against internal photoemission from one group on 12 channels and photoemission from seven groups on silicon. Between channels, a change in the insulator's conduction edge over the channel's valence edge was 0.68 eV off (root mean square), where 0.5 was allowed and predicting no change gives 0.70. A change of insulator was 0.69 eV off for electrons, against 0.64, and 0.87 for holes, against 0.92. Without silica, both were about twice as far off as predicting no change. Against internal photoemission, the conduction edges of insulators other than silica lay 0.5 eV too low on silicon, on average, and 0.5 eV too high on germanium. Barriers for holes were 0.7 eV too high on average, and Al₂O₃'s and HfO₂'s on silicon 0.9 to 2.3 eV too high. Nine of the alloy channels weren't compared, SiGe among them. The channel's gap, which the barrier for electrons subtracts, is unchecked, as are the density, the permittivity and the bonds.", "properties": {}}, "caveats": ["The potential feels no long-range field, and it sets where the ions near the interface end up, and so the interface's dipole. Melting eight pairs again in r²SCAN moved their mean barriers by up to 0.7 eV, and the standard errors leave that out.", "A stack has a gap if r²SCAN gives it over 0.3 eV at its one k-point. The others are averaged in, and the mean is unsound if they are the majority.", "By our own rule, a cell is partly crystallised if its cations' strongest Bragg peak is over half a perfect crystal's. Glassy ones have 0.15 to 0.4 of it, and some lie between.", "The hybrid's gaps of these glasses can miss those of real films by about 2 eV either way. Silica's is 9.9 eV against a measured 8.9 (Afanas'ev and Stesmans, 2000)."], "this_stack": {"electron_barrier_ev": 2.879, "hole_barrier_ev": 2.662, "r2scan_gap_at_one_k_point_ev": 1.242}, "mean_of_all_stacks": {"electron_barrier_ev": 3.276, "hole_barrier_ev": 2.265, "percent_with_a_gap": 100.0}, "partly_crystallised": false, "strongest_bragg_peak_of_the_cations": 0.206, "mean_atom_of_the_channel_faces": {"bonds_to_insulator_anions": 2.25, "bonds_to_insulator_cations": 0.312, "bonds_along_the_face": 0.0, "share_with_under_four_bonds": 0.0}, "largest_force_left_ev_angstrom": 0.219, "quench_ps": 13.8, "structure_from_learned_potential": {"lattice_angstrom": [[12.219, 0.0, 0.0], [0.0, 12.219, 0.0], [0.0, 0.0, 33.63]], "sites_fractional": [["In", 0.9995, 0.9823, 0.459], ["In", 0.2212, 0.2653, 0.4615], ["In", 0.0287, 0.5298, 0.4496], ["In", 0.2548, 0.7329, 0.4532], ["In", 0.5465, 0.0156, 0.4692], ["In", 0.7611, 0.2419, 0.4534], ["In", 0.5719, 0.5317, 0.4553], ["In", 0.7637, 0.7811, 0.4545], ["As", 0.1265, 0.382, 0.4056], ["As", 0.3774, 0.1331, 0.4208], ["As", 0.1372, 0.8749, 0.4103], ["As", 0.4006, 0.6211, 0.4125], ["As", 0.6441, 0.3755, 0.4077], ["As", 0.8919, 0.1205, 0.4106], ["As", 0.6279, 0.8929, 0.4094], ["As", 0.8771, 0.6364, 0.4107], ["In", 0.0042, 0.2534, 0.3624], ["In", 0.2617, 0.0113, 0.3671], ["In", 0.0067, 0.7559, 0.3636], ["In", 0.262, 0.5064, 0.3642], ["In", 0.4945, 0.2498, 0.3672], ["In", 0.7569, 0.0081, 0.3628], ["In", 0.5048, 0.7563, 0.3642], ["In", 0.7601, 0.5065, 0.3625], ["As", 0.125, 0.125, 0.3179], ["As", 0.375, 0.375, 0.3179], ["As", 0.125, 0.625, 0.3179], ["As", 0.375, 0.875, 0.3179], ["As", 0.625, 0.125, 0.3179], ["As", 0.875, 0.375, 0.3179], ["As", 0.625, 0.625, 0.3179], ["As", 0.875, 0.875, 0.3179], ["In", 0.0, 0.0, 0.2725], ["In", 0.25, 0.25, 0.2725], ["In", 0.0, 0.5, 0.2725], ["In", 0.25, 0.75, 0.2725], ["In", 0.5, 0.0, 0.2725], ["In", 0.75, 0.25, 0.2725], ["In", 0.5, 0.5, 0.2725], ["In", 0.75, 0.75, 0.2725], ["As", 0.125, 0.375, 0.2271], ["As", 0.375, 0.125, 0.2271], ["As", 0.125, 0.875, 0.2271], ["As", 0.375, 0.625, 0.2271], ["As", 0.625, 0.375, 0.2271], ["As", 0.875, 0.125, 0.2271], ["As", 0.625, 0.875, 0.2271], ["As", 0.875, 0.625, 0.2271], ["In", 0.0, 0.25, 0.1817], ["In", 0.25, 0.0, 0.1817], ["In", 0.0, 0.75, 0.1817], ["In", 0.25, 0.5, 0.1817], ["In", 0.5, 0.25, 0.1817], ["In", 0.75, 0.0, 0.1817], ["In", 0.5, 0.75, 0.1817], ["In", 0.75, 0.5, 0.1817], ["As", 0.125, 0.125, 0.1362], ["As", 0.375, 0.375, 0.1362], ["As", 0.125, 0.625, 0.1362], ["As", 0.375, 0.875, 0.1362], ["As", 0.625, 0.125, 0.1362], ["As", 0.875, 0.375, 0.1362], ["As", 0.625, 0.625, 0.1362], ["As", 0.875, 0.875, 0.1362], ["In", 0.0032, 0.0013, 0.0896], ["In", 0.2546, 0.2434, 0.0888], ["In", 0.9931, 0.5102, 0.092], ["In", 0.2582, 0.7411, 0.0885], ["In", 0.503, 0.996, 0.0883], ["In", 0.7473, 0.2499, 0.0905], ["In", 0.4943, 0.5077, 0.0894], ["In", 0.7505, 0.7478, 0.0873], ["As", 0.1314, 0.3928, 0.051], ["As", 0.3805, 0.1143, 0.0387], ["As", 0.1388, 0.8789, 0.0444], ["As", 0.3764, 0.6213, 0.0368], ["As", 0.6279, 0.3834, 0.0445], ["As", 0.8761, 0.1293, 0.0438], ["As", 0.6226, 0.868, 0.0388], ["As", 0.88, 0.6241, 0.0387], ["In", 0.9812, 0.295, 0.0101], ["In", 0.2731, 0.9658, 0.9895], ["In", 0.0103, 0.7654, 0.9983], ["In", 0.2518, 0.4748, 0.9904], ["In", 0.4736, 0.2881, 0.0026], ["In", 0.7671, 0.9872, 0.9989], ["In", 0.5041, 0.7498, 0.9828], ["In", 0.764, 0.4828, 0.9929], ["O", 0.5787, 0.3771, 0.7873], ["O", 0.8074, 0.3093, 0.5088], ["Sc", 0.4542, 0.1233, 0.6604], ["O", 0.4183, 0.0154, 0.5116], ["Sc", 0.2753, 0.9383, 0.5265], ["Sc", 0.7066, 0.3857, 0.8492], ["Sc", 0.3381, 0.6501, 0.7487], ["Sc", 0.0768, 0.1095, 0.5429], ["O", 0.7185, 0.5416, 0.7314], ["O", 0.9259, 0.0504, 0.5172], ["Sc", 0.598, 0.384, 0.6422], ["O", 0.9044, 0.8462, 0.4834], ["O", 0.3732, 0.2261, 0.7013], ["O", 0.8283, 0.9091, 0.5653], ["Sc", 0.7047, 0.6793, 0.9087], ["Sc", 0.4133, 0.123, 0.556], ["O", 0.6616, 0.1361, 0.4894], ["O", 0.2498, 0.0918, 0.5621], ["Sc", 0.2112, 0.429, 0.7744], ["O", 0.0371, 0.174, 0.707], ["O", 0.2075, 0.5909, 0.7819], ["Sc", 0.9767, 0.3353, 0.9169], ["O", 0.1672, 0.3389, 0.7265], ["O", 0.7254, 0.6797, 0.5643], ["O", 0.8262, 0.1517, 0.6506], ["Sc", 0.7306, 0.2812, 0.772], ["O", 0.9711, 0.4648, 0.7262], ["Sc", 0.853, 0.9057, 0.9221], ["Sc", 0.3157, 0.0638, 0.7945], ["O", 0.4912, 0.7613, 0.5721], ["O", 0.0803, 0.4179, 0.8774], ["Sc", 0.1436, 0.2878, 0.6149], ["Sc", 0.4292, 0.3804, 0.8241], ["Sc", 0.3287, 0.7134, 0.5649], ["O", 0.0906, 0.5997, 0.6471], ["O", 0.0601, 0.3307, 0.7998], ["O", 0.4214, 0.2024, 0.8009], ["Sc", 0.0184, 0.8696, 0.6271], ["Sc", 0.0779, 0.6881, 0.7794], ["O", 0.0875, 0.3236, 0.9613], ["O", 0.295, 0.7879, 0.7178], ["O", 0.1946, 0.8771, 0.884], ["Sc", 0.0089, 0.5975, 0.596], ["Sc", 0.6824, 0.7104, 0.7503], ["O", 0.021, 0.3549, 0.6492], ["O", 0.4891, 0.0576, 0.602], ["O", 0.6633, 0.9081, 0.6195], ["Sc", 0.623, 0.0215, 0.744], ["O", 0.1809, 0.6689, 0.8687], ["O", 0.8533, 0.6223, 0.6256], ["O", 0.3111, 0.8832, 0.5827], ["Sc", 0.2291, 0.5111, 0.875], ["Sc", 0.5267, 0.5014, 0.92], ["O", 0.6262, 0.5606, 0.8726], ["Sc", 0.5715, 0.1419, 0.8325], ["O", 0.7518, 0.0177, 0.9399], ["O", 0.2987, 0.2612, 0.8941], ["O", 0.0721, 0.2, 0.8967], ["Sc", 0.2009, 0.1762, 0.7038], ["O", 0.5335, 0.3832, 0.7029], ["Sc", 0.2038, 0.7058, 0.6721], ["O", 0.8778, 0.8532, 0.6541], ["O", 0.1522, 0.8296, 0.7917], ["O", 0.1565, 0.8658, 0.6567], ["O", 0.5813, 0.8421, 0.7402], ["O", 0.5998, 0.7978, 0.9292], ["O", 0.6393, 0.6746, 0.4809], ["O", 0.2198, 0.0482, 0.7428], ["O", 0.364, 0.8421, 0.9604], ["O", 0.3729, 0.9404, 0.8291], ["O", 0.2332, 0.3967, 0.6517], ["O", 0.9789, 0.5751, 0.8065], ["Sc", 0.4793, 0.2673, 0.7458], ["O", 0.6169, 0.1835, 0.7469], ["Sc", 0.4779, 0.8916, 0.6117], ["Sc", 0.3627, 0.4283, 0.6912], ["Sc", 0.8835, 0.3038, 0.6269], ["O", 0.673, 0.56, 0.9492], ["O", 0.5392, 0.3168, 0.8643], ["Sc", 0.1639, 0.2598, 0.8505], ["Sc", 0.0638, 0.7802, 0.8956], ["O", 0.4438, 0.6215, 0.9452], ["O", 0.433, 0.469, 0.6375], ["Sc", 0.2783, 0.5056, 0.6073], ["O", 0.8447, 0.7157, 0.7607], ["Sc", 0.1403, 0.8993, 0.7347], ["O", 0.5113, 0.0854, 0.8847], ["Sc", 0.615, 0.7577, 0.5322], ["Sc", 0.5005, 0.6535, 0.8398], ["O", 0.2429, 0.5587, 0.7048], ["O", 0.0067, 0.2356, 0.5795], ["O", 0.3142, 0.3152, 0.9801], ["Sc", 0.7623, 0.0298, 0.5305], ["Sc", 0.2726, 0.8037, 0.8376], ["Sc", 0.4586, 0.2318, 0.9051], ["O", 0.5192, 0.3434, 0.9446], ["Sc", 0.7998, 0.7863, 0.6033], ["Sc", 0.19, 0.5015, 0.5233], ["O", 0.578, 0.6241, 0.7862], ["O", 0.0935, 0.2219, 0.5008], ["O", 0.8766, 0.3725, 0.9682], ["Sc", 0.2275, 0.9966, 0.6188], ["O", 0.6576, 0.3909, 0.5827], ["O", 0.7131, 0.2317, 0.8271], ["O", 0.2093, 0.0641, 0.9438], ["Sc", 0.6521, 0.2869, 0.5379], ["Sc", 0.6817, 0.097, 0.6244], ["O", 0.3911, 0.7559, 0.8811], ["Sc", 0.2087, 0.2298, 0.9428], ["O", 0.8122, 0.42, 0.7989], ["O", 0.1159, 0.7445, 0.9484], ["O", 0.4085, 0.5166, 0.861], ["Sc", 0.958, 0.3377, 0.5324], ["O", 0.9899, 0.9556, 0.7215], ["Sc", 0.4251, 0.4081, 0.5287], ["Sc", 0.0001, 0.3001, 0.7431], ["Sc", 0.4828, 0.6326, 0.6511], ["Sc", 0.1033, 0.4662, 0.6841], ["Sc", 0.6638, 0.8726, 0.6776], ["Sc", 0.5608, 0.4983, 0.7468], ["O", 0.323, 0.6672, 0.6289], ["O", 0.4362, 0.9914, 0.7537], ["O", 0.7116, 0.1449, 0.5696], ["O", 0.7708, 0.4077, 0.6511], ["O", 0.2092, 0.151, 0.6436], ["O", 0.9953, 0.9374, 0.8951], ["O", 0.194, 0.1044, 0.836], ["Sc", 0.8961, 0.8233, 0.7144], ["Sc", 0.2939, 0.7085, 0.9276], ["Sc", 0.7543, 0.5249, 0.5883], ["O", 0.5745, 0.806, 0.8462], ["O", 0.581, 0.2195, 0.6426], ["O", 0.1165, 0.9597, 0.509], ["O", 0.2453, 0.5398, 0.9328], ["Sc", 0.1314, 0.0288, 0.8889], ["O", 0.6536, 0.9071, 0.509], ["O", 0.4596, 0.5952, 0.7094], ["O", 0.3043, 0.7834, 0.5101], ["O", 0.8527, 0.3854, 0.8772], ["O", 0.1644, 0.6097, 0.5698], ["O", 0.6087, 0.0064, 0.8036], ["O", 0.068, 0.9793, 0.589], ["O", 0.5066, 0.7998, 0.6618], ["O", 0.5627, 0.0165, 0.6844], ["O", 0.6324, 0.5665, 0.6383], ["Sc", 0.4983, 0.8784, 0.7965], ["O", 0.3625, 0.547, 0.5531], ["Sc", 0.893, 0.0916, 0.7047], ["O", 0.7355, 0.7306, 0.6921], ["O", 0.978, 0.761, 0.583], ["O", 0.8932, 0.8749, 0.9786], ["Sc", 0.9703, 0.8849, 0.5382], ["O", 0.482, 0.2633, 0.5471], ["O", 0.9044, 0.4489, 0.5778], ["Sc", 0.8668, 0.5446, 0.7628], ["O", 0.0339, 0.4584, 0.5065], ["O", 0.7667, 0.9643, 0.7168], ["O", 0.8508, 0.746, 0.9033], ["Sc", 0.5012, 0.8803, 0.8907], ["O", 0.2042, 0.3882, 0.5731], ["O", 0.298, 0.392, 0.4934], ["O", 0.5683, 0.4269, 0.5038], ["O", 0.2607, 0.386, 0.8284], ["Sc", 0.4229, 0.8959, 0.7048], ["Sc", 0.7642, 0.5689, 0.6726], ["O", 0.856, 0.2155, 0.7437], ["O", 0.3919, 0.7328, 0.7985], ["O", 0.3795, 0.4263, 0.7606], ["O", 0.0565, 0.745, 0.7233], ["O", 0.1618, 0.6084, 0.4758], ["Sc", 0.9626, 0.432, 0.8337], ["O", 0.3615, 0.9773, 0.6573]]}, "structure_after_r2scan": {"lattice_angstrom": [[12.219, 0.0, 0.0], [0.0, 12.219, 0.0], [0.0, 0.0, 33.63]], "sites_fractional": [["In", 0.9974, 0.0071, 0.4632], ["In", 0.2146, 0.2463, 0.4597], ["In", 0.0188, 0.5115, 0.448], ["In", 0.2332, 0.7248, 0.4552], ["In", 0.524, 0.0129, 0.4704], ["In", 0.7406, 0.2391, 0.4545], ["In", 0.5526, 0.5285, 0.4566], ["In", 0.7513, 0.7691, 0.453], ["As", 0.1256, 0.3717, 0.4045], ["As", 0.3748, 0.1277, 0.4196], ["As", 0.1245, 0.8781, 0.4137], ["As", 0.3867, 0.6214, 0.4136], ["As", 0.6318, 0.377, 0.4086], ["As", 0.8777, 0.1222, 0.4114], ["As", 0.6177, 0.8895, 0.4108], ["As", 0.8718, 0.6286, 0.4106], ["In", 0.997, 0.2475, 0.3627], ["In", 0.2557, 0.0033, 0.3679], ["In", 0.0032, 0.7543, 0.3652], ["In", 0.2576, 0.5029, 0.3645], ["In", 0.4922, 0.2466, 0.3669], ["In", 0.7499, 0.0014, 0.3639], ["In", 0.5002, 0.7527, 0.3653], ["In", 0.7544, 0.5013, 0.3628], ["As", 0.125, 0.125, 0.3179], ["As", 0.375, 0.375, 0.3179], ["As", 0.125, 0.625, 0.3179], ["As", 0.375, 0.875, 0.3179], ["As", 0.625, 0.125, 0.3179], ["As", 0.875, 0.375, 0.3179], ["As", 0.625, 0.625, 0.3179], ["As", 0.875, 0.875, 0.3179], ["In", 0.0, 0.0, 0.2725], ["In", 0.25, 0.25, 0.2725], ["In", 0.0, 0.5, 0.2725], ["In", 0.25, 0.75, 0.2725], ["In", 0.5, 0.0, 0.2725], ["In", 0.75, 0.25, 0.2725], ["In", 0.5, 0.5, 0.2725], ["In", 0.75, 0.75, 0.2725], ["As", 0.125, 0.375, 0.2271], ["As", 0.375, 0.125, 0.2271], ["As", 0.125, 0.875, 0.2271], ["As", 0.375, 0.625, 0.2271], ["As", 0.625, 0.375, 0.2271], ["As", 0.875, 0.125, 0.2271], ["As", 0.625, 0.875, 0.2271], ["As", 0.875, 0.625, 0.2271], ["In", 0.0, 0.25, 0.1817], ["In", 0.25, 0.0, 0.1817], ["In", 0.0, 0.75, 0.1817], ["In", 0.25, 0.5, 0.1817], ["In", 0.5, 0.25, 0.1817], ["In", 0.75, 0.0, 0.1817], ["In", 0.5, 0.75, 0.1817], ["In", 0.75, 0.5, 0.1817], ["As", 0.125, 0.125, 0.1362], ["As", 0.375, 0.375, 0.1362], ["As", 0.125, 0.625, 0.1362], ["As", 0.375, 0.875, 0.1362], ["As", 0.625, 0.125, 0.1362], ["As", 0.875, 0.375, 0.1362], ["As", 0.625, 0.625, 0.1362], ["As", 0.875, 0.875, 0.1362], ["In", 0.0015, 0.0022, 0.0899], ["In", 0.2549, 0.2415, 0.0891], ["In", 0.9909, 0.5121, 0.0922], ["In", 0.2569, 0.7418, 0.0885], ["In", 0.5023, 0.9952, 0.0881], ["In", 0.746, 0.2502, 0.0906], ["In", 0.4933, 0.5084, 0.0894], ["In", 0.7481, 0.7484, 0.0872], ["As", 0.1282, 0.3902, 0.0527], ["As", 0.3751, 0.1107, 0.0383], ["As", 0.1349, 0.8785, 0.045], ["As", 0.3696, 0.6168, 0.0372], ["As", 0.6212, 0.3799, 0.0449], ["As", 0.8728, 0.1278, 0.0442], ["As", 0.6145, 0.8621, 0.0393], ["As", 0.8734, 0.6216, 0.0389], ["In", 0.9719, 0.299, 0.0125], ["In", 0.2651, 0.9617, 0.9889], ["In", 0.0013, 0.7657, 0.0002], ["In", 0.2404, 0.4663, 0.991], ["In", 0.4658, 0.2849, 0.0028], ["In", 0.7582, 0.9851, 0.0017], ["In", 0.4912, 0.7437, 0.9826], ["In", 0.7505, 0.4834, 0.9934], ["O", 0.55, 0.368, 0.7878], ["O", 0.7772, 0.3084, 0.5105], ["Sc", 0.4261, 0.1148, 0.6625], ["O", 0.3912, 0.0126, 0.5122], ["Sc", 0.2517, 0.9293, 0.528], ["Sc", 0.6852, 0.3725, 0.8526], ["Sc", 0.3052, 0.6426, 0.7493], ["Sc", 0.0528, 0.1002, 0.5448], ["O", 0.6915, 0.5338, 0.7333], ["O", 0.9036, 0.0463, 0.5184], ["Sc", 0.5666, 0.3775, 0.6436], ["O", 0.8791, 0.8412, 0.4841], ["O", 0.3454, 0.2191, 0.703], ["O", 0.8003, 0.9077, 0.5659], ["Sc", 0.6859, 0.676, 0.9086], ["Sc", 0.3871, 0.116, 0.5575], ["O", 0.6405, 0.1342, 0.4899], ["O", 0.2249, 0.0831, 0.5648], ["Sc", 0.1834, 0.4223, 0.7759], ["O", 0.0091, 0.1625, 0.7096], ["O", 0.1736, 0.5843, 0.782], ["Sc", 0.96, 0.328, 0.9194], ["O", 0.14, 0.328, 0.7285], ["O", 0.6939, 0.6803, 0.5652], ["O", 0.7939, 0.1411, 0.6543], ["Sc", 0.7021, 0.2714, 0.7742], ["O", 0.9444, 0.4505, 0.7293], ["Sc", 0.8354, 0.9022, 0.9244], ["Sc", 0.2917, 0.0541, 0.7955], ["O", 0.4633, 0.7528, 0.5732], ["O", 0.058, 0.4116, 0.8796], ["Sc", 0.1113, 0.2778, 0.6165], ["Sc", 0.4039, 0.3703, 0.8263], ["Sc", 0.3008, 0.7042, 0.5667], ["O", 0.0639, 0.5836, 0.6475], ["O", 0.0361, 0.3198, 0.8027], ["O", 0.3962, 0.1931, 0.8025], ["Sc", 0.9847, 0.8744, 0.6283], ["Sc", 0.041, 0.6792, 0.7787], ["O", 0.0747, 0.3201, 0.963], ["O", 0.2639, 0.7807, 0.7182], ["O", 0.1731, 0.8703, 0.8837], ["Sc", 0.9776, 0.5973, 0.597], ["Sc", 0.6608, 0.7029, 0.7533], ["O", 0.9869, 0.3414, 0.6508], ["O", 0.4645, 0.0491, 0.6037], ["O", 0.6336, 0.8998, 0.6209], ["Sc", 0.5948, 0.0124, 0.7459], ["O", 0.1596, 0.6611, 0.8713], ["O", 0.8192, 0.6197, 0.6273], ["O", 0.2844, 0.8747, 0.5843], ["Sc", 0.2076, 0.5033, 0.8771], ["Sc", 0.5086, 0.4976, 0.9213], ["O", 0.6061, 0.554, 0.8741], ["Sc", 0.544, 0.1323, 0.8345], ["O", 0.7365, 0.0153, 0.943], ["O", 0.2809, 0.2594, 0.8944], ["O", 0.0559, 0.1938, 0.8993], ["Sc", 0.1736, 0.1674, 0.7054], ["O", 0.5052, 0.3769, 0.704], ["Sc", 0.1674, 0.6976, 0.6733], ["O", 0.8433, 0.8502, 0.6553], ["O", 0.1219, 0.8166, 0.792], ["O", 0.1246, 0.8567, 0.6559], ["O", 0.5564, 0.8323, 0.7419], ["O", 0.5807, 0.7926, 0.9293], ["O", 0.6212, 0.6728, 0.4812], ["O", 0.1935, 0.0376, 0.7442], ["O", 0.3544, 0.8401, 0.9582], ["O", 0.3458, 0.9289, 0.8293], ["O", 0.2009, 0.3834, 0.6535], ["O", 0.9507, 0.5627, 0.8085], ["Sc", 0.4525, 0.2602, 0.7476], ["O", 0.5893, 0.1748, 0.7485], ["Sc", 0.4513, 0.8818, 0.6126], ["Sc", 0.3311, 0.4163, 0.693], ["Sc", 0.845, 0.2876, 0.6326], ["O", 0.6552, 0.5613, 0.951], ["O", 0.5157, 0.3046, 0.8652], ["Sc", 0.1431, 0.253, 0.8521], ["Sc", 0.0441, 0.7748, 0.8978], ["O", 0.4247, 0.6171, 0.9456], ["O", 0.3997, 0.4609, 0.6394], ["Sc", 0.2415, 0.4981, 0.6097], ["O", 0.8278, 0.7036, 0.7619], ["Sc", 0.1146, 0.8899, 0.736], ["O", 0.4847, 0.0767, 0.8867], ["Sc", 0.585, 0.7576, 0.5317], ["Sc", 0.4774, 0.6447, 0.8414], ["O", 0.2132, 0.5471, 0.7057], ["O", 0.9799, 0.2338, 0.5768], ["O", 0.3048, 0.3074, 0.9797], ["Sc", 0.7378, 0.0269, 0.5309], ["Sc", 0.246, 0.7912, 0.8379], ["Sc", 0.4382, 0.2255, 0.9078], ["O", 0.508, 0.3399, 0.9451], ["Sc", 0.7692, 0.7865, 0.6036], ["Sc", 0.1651, 0.4876, 0.5248], ["O", 0.5564, 0.6166, 0.7882], ["O", 0.0939, 0.1563, 0.4891], ["O", 0.8649, 0.3724, 0.9708], ["Sc", 0.1994, 0.989, 0.6201], ["O", 0.6343, 0.3861, 0.5844], ["O", 0.687, 0.2205, 0.829], ["O", 0.1981, 0.0591, 0.9442], ["Sc", 0.6252, 0.2811, 0.5394], ["Sc", 0.6466, 0.0866, 0.6246], ["O", 0.3672, 0.7466, 0.8813], ["Sc", 0.1931, 0.2247, 0.9437], ["O", 0.7846, 0.4082, 0.8021], ["O", 0.1037, 0.7409, 0.9502], ["O", 0.3878, 0.5071, 0.8635], ["Sc", 0.9181, 0.348, 0.5371], ["O", 0.9633, 0.9445, 0.7223], ["Sc", 0.4002, 0.4014, 0.5305], ["Sc", 0.9747, 0.2864, 0.7465], ["Sc", 0.4491, 0.624, 0.6533], ["Sc", 0.0722, 0.4527, 0.6856], ["Sc", 0.6375, 0.8641, 0.6795], ["Sc", 0.5324, 0.4921, 0.7482], ["O", 0.2906, 0.6594, 0.6302], ["O", 0.411, 0.9815, 0.7545], ["O", 0.6861, 0.1405, 0.5713], ["O", 0.7405, 0.3983, 0.6543], ["O", 0.18, 0.1428, 0.6456], ["O", 0.9781, 0.9323, 0.8983], ["O", 0.1734, 0.0983, 0.8375], ["Sc", 0.8683, 0.8135, 0.7149], ["Sc", 0.2752, 0.7015, 0.9288], ["Sc", 0.7211, 0.5282, 0.5884], ["O", 0.5494, 0.7972, 0.8472], ["O", 0.5508, 0.2126, 0.6437], ["O", 0.09, 0.938, 0.5151], ["O", 0.2263, 0.5329, 0.9347], ["Sc", 0.114, 0.0224, 0.8905], ["O", 0.6189, 0.9104, 0.5126], ["O", 0.4297, 0.5884, 0.7117], ["O", 0.2835, 0.7743, 0.5117], ["O", 0.8311, 0.3723, 0.8801], ["O", 0.1309, 0.5996, 0.5701], ["O", 0.5801, 0.997, 0.8051], ["O", 0.0394, 0.9863, 0.5926], ["O", 0.4789, 0.7912, 0.6634], ["O", 0.5367, 0.008, 0.6857], ["O", 0.6004, 0.5588, 0.6399], ["Sc", 0.4723, 0.8669, 0.7976], ["O", 0.3299, 0.5365, 0.5552], ["Sc", 0.8637, 0.0806, 0.7081], ["O", 0.7102, 0.7227, 0.6953], ["O", 0.9484, 0.7611, 0.5854], ["O", 0.8819, 0.872, 0.9806], ["Sc", 0.9414, 0.8757, 0.5368], ["O", 0.4573, 0.2567, 0.549], ["O", 0.8758, 0.4668, 0.5751], ["Sc", 0.8386, 0.5298, 0.7651], ["O", 0.0176, 0.4286, 0.5029], ["O", 0.7402, 0.9539, 0.7199], ["O", 0.8329, 0.7427, 0.9048], ["Sc", 0.4743, 0.8721, 0.8923], ["O", 0.1719, 0.3799, 0.5753], ["O", 0.2725, 0.3729, 0.4967], ["O", 0.5419, 0.4243, 0.505], ["O", 0.2359, 0.3823, 0.83], ["Sc", 0.3943, 0.8862, 0.7057], ["Sc", 0.7325, 0.5622, 0.6739], ["O", 0.8295, 0.2046, 0.7472], ["O", 0.3657, 0.7204, 0.799], ["O", 0.3506, 0.4173, 0.7618], ["O", 0.0319, 0.7339, 0.7213], ["O", 0.1435, 0.5959, 0.4768], ["Sc", 0.9386, 0.4214, 0.8364], ["O", 0.3334, 0.9702, 0.6593]]}, "definitions": "The barrier for holes is the channel's valence edge less the insulator's, and that for electrons is the insulator's conduction edge less the channel's. By our own rule, the glass's valence edge passes over one filled level for every 20 anions, which in oxides usually puts it 0.2 to 0.7 eV under the highest, and with nitrogen can put it further. Its conduction edge passes over up to as many empty levels that are spread over fewer than ten atoms.", "run_times": ["r²SCAN and HSE06 on the channel's crystal in our DFT code (8 atoms): 52 s on 16 vCPUs (AMD EPYC).", "melt, quench and vibrations of the glass with PET-MAD, 6 runs (105 atoms): 959 to 2,937 s each on 4 vCPUs (AMD EPYC, Intel Xeon).", "r²SCAN relaxation of the glass in our DFT code, 6 runs (105 atoms): 75 to 466 s each on 16 vCPUs (AMD EPYC, Intel Xeon).", "levels of the glass in our DFT code, once with HSE06 and twice with dielectric-dependent PBE0, 6 runs (105 atoms): 253 to 497 s each on 16 vCPUs (AMD EPYC).", "melt and quench of the insulator on the channel with PET-MAD, 10 runs (260 atoms): 1,104 to 1,432 s each on 16 vCPUs (AMD EPYC).", "r²SCAN relaxation of the stack in our DFT code, 10 runs (260 atoms): 466 to 978 s each on 16 vCPUs (Intel Xeon)."]}